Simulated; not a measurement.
{"material": "Ti(0001) on NaF(001) (rock salt structure)", "family": "metal films on oxides and halides", "design": {"metal": "Ti(0001)", "substrate": "NaF(001)"}, "interface": "Ti(0001) on NaF(001) (rock salt structure)", "metal_structure": "hcp", "model": "A clean film on a clean face, at 0 K. It is strained to a common cell with at least six of its atoms to a layer, and never to a smaller one or a multiple of that, even where the two lattices match, so it usually meets the face at many different sites. The work of adhesion is the work to part them, or twice the metal's surface energy if that is less. The contact angle follows from it by the Young–Dupré equation.", "method": "r²SCAN+rVV10 with PAW at 450 eV, in the DFT code. The learned potential PET-MAD searched for the face's reconstruction and the film's placing, and DFT relaxed the lowest that it found, with the ceramic's lower half held and the film's outer layers rigid. There is no dipole correction. Each material's crystal and surface energy, and an insulator's band edges, were calculated once beforehand, and aren't among this design's timed runs.", "check_against_measurements": {"summary": "The work of adhesion was compared with published wetting, mostly read at second hand (Harding 1970, Ogino 1973, Li 1992, Gladkikh 2015, and others). Nearly all is of liquid drops, whose works were divided by 0.78, the median ratio of the liquids' measured tensions to the calculated surface energies. On 46 pairs, changes were 0.73 J/m² off, against 0.84 for predicting none, but changes of substrate alone were no better than predicting none, and Fe, Co and Ni on silica came out about 1 J/m² too low. So the least change is supported only for a change of metal. A single contact angle, fitted to all pairs, does better, at 0.60. Pairs that reacted in the laboratory were left out, though some are allowed here, such as Ti on MgO. The angle was not scored, and the height and the barrier are unchecked. Three pairs that were found later, on Y₂O₃ and BaTiO₃, were missed by 0.4 to 0.6 J/m², and leave those figures nearly as they are. Only 16 of the listed crystals were compared, so the rest are unchecked, as are films of Sb, Bi and compounds.", "properties": {"work of adhesion": {"bar": "missed, with an error in a change of 0.73 J/m² where at most 0.45 was allowed, and 73% of signs right where 80% were needed", "least_change_taken_as_resolved": "0.8 J/m²"}}, "failed": {"a work of adhesion's change between two substrates": "an error in a change of 0.68 J/m², against a bar of 0.45 and 0.60 for predicting no change"}}, "known_limit": "The work to part is the strained film's, while the metal's surface energy is the unstrained one. The contact angle, the cap on the work of adhesion and any interface energy therefore mix the two, and may be biased where the strain changes the film's area by over 5%, as it does in this cell. The size of that bias wasn't calculated.", "work_of_adhesion_J_per_m2": 0.71, "work_to_part_J_per_m2": 0.71, "work_to_part_before_sides_relax_J_per_m2": 1.39, "work_to_part_by_PET_MAD_J_per_m2": 0.72, "given_back_as_sides_relax_J_per_m2": {"film": 0.32, "ceramic": 0.35}, "contact_angle_degrees": 135, "metal_surface_energy_J_per_m2": 2.4, "ceramic_surface_energy_mean_of_both_faces_J_per_m2": 0.44, "first_layer_above_highest_ceramic_atom_angstrom": 2.47, "first_layer_to_nearest_ceramic_atom": {"Ti–F": {"least_angstrom": 2.11, "mean_angstrom": 2.99, "film_atoms": 15, "film_atoms_near_the_least": 7, "near_means_within_angstrom": 0.35}, "Ti–Na": {"least_angstrom": 3.08, "mean_angstrom": 3.22, "film_atoms": 15, "film_atoms_near_the_least": 13, "near_means_within_angstrom": 0.35}}, "in_the_top_angstrom_of_a_cell_of_the_bare_face": "1 F and 1 Na", "area_angstrom2": 104.5, "film_principal_strains": [-0.0127, -0.05], "angle_as_laid_between_film_shortest_in_plane_bond_and_face_shortest_repeat_degrees": 4.4, "k_mesh": [3, 3, 1], "electron_barrier_with_HSE06_edges_eV": 1.7, "ceramic_HSE06_gap_on_its_mesh_eV": 8.73, "barrier_range_over_the_middle_atoms_eV": 0.75, "barrier_definition": "The bulk's HSE06 conduction edge, lined up on the electrostatic potential at the slab's middle atoms, less the slab's r²SCAN+rVV10 Fermi level. The range is the span of those atoms' line-ups. That span is between single sites of a thin, relaxed slab, and isn't the mean's error. In 173 test designs the innermost atoms alone moved the mean by at most about 0.25 eV.", "bulk_HSE06_and_r2SCAN_edges_seconds_on_16_CPUs": 4, "structure_relaxed_by_PET_MAD": {"cell_angstrom": [[3.232, 9.696, 0.0], [-9.696, 3.232, 0.0], [0.0, 0.0, 28.023]], "elements": ["F", "F", "F", "F", "F", "F", "F", "F", "F", "F", "Na", "Na", "Na", "Na", "Na", "Na", "Na", "Na", "Na", "Na", "F", "F", "F", "F", "F", "F", "F", "F", "F", "F", "Na", "Na", "Na", "Na", "Na", "Na", "Na", "Na", "Na", "Na", "F", "F", "F", "F", "F", "F", "F", "F", "F", "F", "Na", "Na", "Na", "Na", "Na", "Na", "Na", "Na", "Na", "Na", "F", "F", "F", "F", "F", "F", "F", "F", "F", "F", "Na", "Na", "Na", "Na", "Na", "Na", "Na", "Na", "Na", "Na", "Ti", "Ti", "Ti", "Ti", "Ti", "Ti", "Ti", "Ti", "Ti", "Ti", "Ti", "Ti", "Ti", "Ti", "Ti", "Ti", "Ti", "Ti", "Ti", "Ti", "Ti", "Ti", "Ti", "Ti", "Ti", "Ti", "Ti", "Ti", "Ti", "Ti", "Ti", "Ti", "Ti", "Ti", "Ti", "Ti", "Ti", "Ti", "Ti", "Ti", "Ti", "Ti", "Ti", "Ti", "Ti", "Ti", "Ti", "Ti", "Ti", "Ti", "Ti", "Ti", "Ti", "Ti", "Ti", "Ti", "Ti", "Ti", "Ti", "Ti"], "positions_angstrom": [[-4.846, 4.845, 5.5], [-4.846, 8.077, 5.5], [-4.846, 11.308, 5.5], [-1.614, 4.845, 5.5], [-1.614, 8.077, 5.5], [-1.614, 11.308, 5.5], [-8.078, 4.845, 5.5], [-8.078, 8.077, 5.5], [1.618, 8.077, 5.5], [-1.614, 1.613, 5.5], [-6.463, 3.228, 5.533], [-6.463, 6.46, 5.533], [-6.463, 9.692, 5.533], [-3.231, 3.228, 5.533], [-3.231, 6.46, 5.533], [-3.231, 9.692, 5.533], [-6.463, 12.924, 5.533], [0.001, 3.228, 5.533], [0.001, 6.46, 5.533], [0.001, 9.692, 5.533], [-6.464, 3.232, 7.819], [-6.464, 6.464, 7.819], [-6.464, 9.696, 7.819], [-3.232, 3.232, 7.819], [-3.232, 6.464, 7.819], [-3.232, 9.696, 7.819], [0.0, 0.0, 7.819], [-0.0, 3.232, 7.819], [-0.0, 6.464, 7.819], [-0.0, 9.696, 7.819], [-4.848, 4.848, 7.819], [-4.848, 8.08, 7.819], [-4.848, 11.312, 7.819], [-1.616, 4.848, 7.819], [-1.616, 8.08, 7.819], [-4.848, 1.616, 7.819], [-8.08, 4.848, 7.819], [1.616, 4.848, 7.819], [1.616, 8.08, 7.819], [-1.616, 1.616, 7.819], [-4.847, 4.815, 10.128], [-4.844, 8.131, 10.133], [-4.84, 11.316, 10.415], [-1.589, 4.826, 10.195], [-1.588, 8.065, 10.152], [-4.894, 1.635, 10.338], [-8.133, 4.838, 10.171], [1.58, 4.855, 10.2], [1.668, 8.05, 10.304], [-1.619, 1.627, 10.24], [-6.476, 3.251, 10.119], [-6.455, 6.467, 9.991], [-6.455, 9.686, 10.103], [-3.254, 3.23, 10.091], [-3.226, 6.469, 10.014], [-3.211, 9.682, 10.095], [-0.01, -0.008, 10.108], [-0.026, 3.232, 10.053], [0.013, 6.472, 10.065], [-0.01, 9.687, 10.082], [-6.456, 3.525, 12.852], [-6.466, 6.461, 12.122], [-6.379, 9.519, 12.898], [-3.378, 3.402, 12.832], [-3.164, 6.49, 12.164], [-3.293, 9.447, 12.934], [0.135, 0.209, 12.852], [-0.289, 3.239, 12.805], [0.219, 6.267, 12.88], [-0.046, 9.609, 12.255], [-4.831, 5.057, 12.389], [-4.841, 7.893, 12.397], [-4.812, 11.318, 12.728], [-1.682, 4.95, 12.457], [-1.551, 7.968, 12.486], [-4.822, 1.458, 12.698], [-8.089, 5.06, 12.404], [1.707, 4.708, 12.462], [1.594, 8.152, 12.649], [-1.792, 1.534, 12.517], [-0.731, 8.565, 15.66], [-1.898, 11.388, 15.835], [-4.747, 11.462, 15.88], [-7.732, 11.469, 15.818], [-0.183, 13.295, 14.894], [-3.226, 13.539, 14.876], [-6.142, 13.503, 14.914], [0.953, 10.938, 15.717], [0.945, 15.885, 15.59], [-1.77, 16.379, 15.564], [-4.411, 16.342, 15.583], [2.722, 12.976, 14.908], [-0.212, 18.807, 14.967], [-3.106, 18.93, 14.95], [-6.101, 18.944, 14.963], [0.726, 9.28, 17.94], [-0.413, 11.865, 17.938], [-3.222, 12.079, 18.006], [-6.178, 12.298, 17.906], [1.131, 14.016, 17.525], [-1.638, 14.322, 17.395], [-4.471, 14.44, 17.516], [-7.138, 14.893, 17.645], [2.636, 16.556, 17.736], [-0.224, 16.757, 17.796], [-3.043, 16.898, 17.883], [-5.902, 17.265, 17.648], [-2.071, 9.44, 17.777], [-4.81, 9.502, 17.668], [-4.302, 19.414, 17.714], [-0.724, 8.434, 20.21], [-2.017, 11.02, 20.21], [-4.818, 11.236, 20.21], [-7.619, 11.451, 20.21], [-0.509, 13.39, 20.21], [-3.31, 13.606, 20.21], [-6.111, 13.821, 20.21], [0.784, 10.805, 20.21], [0.999, 15.76, 20.21], [-1.802, 15.976, 20.21], [-4.603, 16.191, 20.21], [2.292, 13.175, 20.21], [-0.294, 18.346, 20.21], [-3.094, 18.561, 20.21], [-5.896, 18.777, 20.21], [0.712, 9.153, 22.523], [-0.581, 11.738, 22.523], [-3.382, 11.954, 22.523], [-6.183, 12.169, 22.523], [0.928, 14.108, 22.523], [-1.874, 14.324, 22.523], [-4.675, 14.539, 22.523], [-7.476, 14.755, 22.523], [2.436, 16.478, 22.523], [-0.365, 16.694, 22.523], [-3.166, 16.909, 22.523], [-5.967, 17.125, 22.523], [-2.089, 9.368, 22.523], [-4.89, 9.584, 22.523], [-4.459, 19.495, 22.523]]}, "structure_relaxed_by_DFT": {"cell_angstrom": [[3.232, 9.696, 0.0], [-9.696, 3.232, 0.0], [0.0, 0.0, 28.023]], "elements": ["F", "F", "F", "F", "F", "F", "F", "F", "F", "F", "Na", "Na", "Na", "Na", "Na", "Na", "Na", "Na", "Na", "Na", "F", "F", "F", "F", "F", "F", "F", "F", "F", "F", "Na", "Na", "Na", "Na", "Na", "Na", "Na", "Na", "Na", "Na", "F", "F", "F", "F", "F", "F", "F", "F", "F", "F", "Na", "Na", "Na", "Na", "Na", "Na", "Na", "Na", "Na", "Na", "F", "F", "F", "F", "F", "F", "F", "F", "F", "F", "Na", "Na", "Na", "Na", "Na", "Na", "Na", "Na", "Na", "Na", "Ti", "Ti", "Ti", "Ti", "Ti", "Ti", "Ti", "Ti", "Ti", "Ti", "Ti", "Ti", "Ti", "Ti", "Ti", "Ti", "Ti", "Ti", "Ti", "Ti", "Ti", "Ti", "Ti", "Ti", "Ti", "Ti", "Ti", "Ti", "Ti", "Ti", "Ti", "Ti", "Ti", "Ti", "Ti", "Ti", "Ti", "Ti", "Ti", "Ti", "Ti", "Ti", "Ti", "Ti", "Ti", "Ti", "Ti", "Ti", "Ti", "Ti", "Ti", "Ti", "Ti", "Ti", "Ti", "Ti", "Ti", "Ti", "Ti", "Ti"], "positions_angstrom": [[-4.846, 4.845, 5.5], [-4.846, 8.077, 5.5], [-4.846, 11.308, 5.5], [-1.614, 4.845, 5.5], [-1.614, 8.077, 5.5], [-1.614, 11.308, 5.5], [-8.078, 4.845, 5.5], [-8.078, 8.077, 5.5], [1.618, 8.077, 5.5], [-1.614, 1.613, 5.5], [-6.463, 3.228, 5.533], [-6.463, 6.46, 5.533], [-6.463, 9.692, 5.533], [-3.231, 3.228, 5.533], [-3.231, 6.46, 5.533], [-3.231, 9.692, 5.533], [-6.463, 12.924, 5.533], [0.001, 3.228, 5.533], [0.001, 6.46, 5.533], [0.001, 9.692, 5.533], [-6.464, 3.232, 7.819], [-6.464, 6.464, 7.819], [-6.464, 9.696, 7.819], [-3.232, 3.232, 7.819], [-3.232, 6.464, 7.819], [-3.232, 9.696, 7.819], [0.0, 0.0, 7.819], [0.0, 3.232, 7.819], [0.0, 6.464, 7.819], [0.0, 9.696, 7.819], [-4.848, 4.848, 7.819], [-4.848, 8.08, 7.819], [-4.848, 11.312, 7.819], [-1.616, 4.848, 7.819], [-1.616, 8.08, 7.819], [-4.848, 1.616, 7.819], [-8.08, 4.848, 7.819], [1.616, 4.848, 7.819], [1.616, 8.08, 7.819], [-1.616, 1.616, 7.819], [-4.843, 4.811, 10.078], [-4.842, 8.133, 10.07], [-4.834, 11.314, 10.345], [-1.586, 4.823, 10.142], [-1.589, 8.07, 10.09], [-4.897, 1.643, 10.222], [-8.122, 4.837, 10.13], [1.586, 4.862, 10.14], [1.68, 8.055, 10.222], [-1.614, 1.637, 10.17], [-6.471, 3.257, 10.169], [-6.45, 6.466, 9.96], [-6.453, 9.681, 10.164], [-3.25, 3.234, 10.14], [-3.217, 6.467, 9.985], [-3.204, 9.671, 10.154], [-0.004, 0.004, 10.172], [-0.019, 3.236, 10.112], [0.016, 6.479, 10.132], [-0.002, 9.689, 10.034], [-6.428, 3.478, 12.797], [-6.458, 6.464, 12.04], [-6.387, 9.493, 12.822], [-3.348, 3.359, 12.759], [-3.156, 6.493, 12.083], [-3.324, 9.454, 12.833], [0.153, 0.229, 12.77], [-0.216, 3.264, 12.707], [0.198, 6.306, 12.785], [-0.04, 9.638, 12.143], [-4.81, 5.047, 12.377], [-4.839, 7.879, 12.34], [-4.821, 11.308, 12.697], [-1.685, 4.954, 12.447], [-1.545, 7.989, 12.502], [-4.816, 1.479, 12.644], [-8.036, 5.058, 12.402], [1.693, 4.698, 12.434], [1.586, 8.192, 12.658], [-1.786, 1.569, 12.489], [-0.832, 8.494, 15.635], [-1.916, 11.206, 15.712], [-4.771, 11.377, 15.777], [-7.726, 11.454, 15.732], [-0.159, 13.215, 14.912], [-3.166, 13.489, 14.885], [-6.135, 13.517, 14.889], [0.954, 10.838, 15.626], [0.989, 15.73, 15.591], [-1.734, 16.237, 15.516], [-4.386, 16.248, 15.575], [2.741, 12.979, 14.914], [-0.271, 18.786, 14.915], [-3.103, 18.864, 14.944], [-6.08, 19.019, 14.932], [0.721, 9.28, 17.834], [-0.442, 11.836, 17.839], [-3.192, 12.096, 17.853], [-6.173, 12.328, 17.799], [1.142, 13.956, 17.577], [-1.59, 14.333, 17.438], [-4.425, 14.448, 17.549], [-7.103, 14.882, 17.582], [2.646, 16.52, 17.698], [-0.203, 16.808, 17.702], [-3.018, 16.946, 17.796], [-5.908, 17.28, 17.59], [-2.096, 9.478, 17.787], [-4.806, 9.532, 17.67], [-4.285, 19.406, 17.676], [-0.738, 8.445, 20.157], [-2.031, 11.031, 20.157], [-4.832, 11.246, 20.157], [-7.633, 11.462, 20.157], [-0.522, 13.401, 20.157], [-3.324, 13.616, 20.157], [-6.124, 13.832, 20.157], [0.77, 10.815, 20.157], [0.986, 15.771, 20.157], [-1.815, 15.986, 20.157], [-4.616, 16.202, 20.157], [2.278, 13.185, 20.157], [-0.307, 18.356, 20.157], [-3.108, 18.572, 20.157], [-5.909, 18.787, 20.157], [0.698, 9.163, 22.47], [-0.594, 11.749, 22.47], [-3.395, 11.964, 22.47], [-6.196, 12.18, 22.47], [0.914, 14.119, 22.47], [-1.887, 14.334, 22.47], [-4.688, 14.55, 22.47], [-7.489, 14.765, 22.47], [2.422, 16.489, 22.47], [-0.379, 16.704, 22.47], [-3.18, 16.92, 22.47], [-5.981, 17.135, 22.47], [-2.102, 9.379, 22.47], [-4.904, 9.594, 22.47], [-4.473, 19.505, 22.47]]}, "notes_on_the_results": {"warnings": ["The ceramic's top, from which the height is taken, is at its highest F, and 0.40 Å above the bare face's. Of the atoms in its outer 1 Å, 7 of 10 F have risen by 0.27 to 0.44 Å, 5 of 10 Na have risen by 0.10 to 0.32 Å and 3 of 10 F have sunk by 0.25 to 0.35 Å. The rest have kept their heights within 0.1 Å."]}, "run_times": ["search of a film's placings with PET-MAD (140 atoms): 126 s on 16 vCPUs (AMD EPYC).", "r²SCAN+rVV10 relaxation of a slab, 5 runs (60 to 140 atoms): 42 to 1,011 s each on 16 vCPUs (AMD EPYC, Intel Xeon).", "r²SCAN+rVV10 levels of a slab (140 atoms): 138 s on 16 vCPUs (AMD EPYC)."]}